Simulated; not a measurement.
{"formula": "Rb3NaCe2S6", "space_group": "C2/m", "property": "electric field gradients and quadrupole couplings", "method": {"name": "r²SCAN+rVV10", "program": "dft", "known_error": "In our tests on 74 crystals, 83 quadrupole couplings of various elements lay typically 10% from the measured ones, and within 25% four times in five, though small ones can be far off."}, "notes": ["The gradients are for atoms at rest. Vzz is the tensor's principal value of largest size. A coupling is the size of eQVzz/h, for the isotope's tabulated quadrupole moment Q (Stone, IAEA, INDC(NDS)-0833, 2021). A site's number counts its element's sites in the structure's order.", "Spin–orbit coupling is left out, which can move the gradients at and beside Ce. In our tests it moved some heavy elements' by next to nothing, and Bi's in Bi₂Se₃ by over half.", "The remaining notes are on the crystal's structure and ground state.", "r²SCAN leaves the 4f electron of trivalent Ce at the Fermi level, which can make an insulator a metal. A partly filled 4f shell has several states in r²SCAN, and a calculation can end in one that is up to 0.1 eV per atom above the lowest.", "The gap in r²SCAN+rVV10 is typically 20 to 30% too narrow, by our tests."], "caution": "Some of these results are doubtful; see the notes after them.", "values": {"sites": {"Rb1": {"Vzz_1e21_V_per_m2": -7.1, "asymmetry": 0.18, "isotope": "87Rb", "quadrupole_coupling_size_MHz": 22.9, "highest_NQR_line_MHz": 11.5}, "Rb2": {"Vzz_1e21_V_per_m2": -6.45, "asymmetry": 0.01, "isotope": "87Rb", "quadrupole_coupling_size_MHz": 20.8, "highest_NQR_line_MHz": 10.4}, "Na": {"Vzz_1e21_V_per_m2": 0.42, "asymmetry": 0.35, "Vzz_axis": "at 67° to its shortest bond (to S)", "isotope": "23Na", "quadrupole_coupling_size_MHz": 1.06, "highest_NQR_line_MHz": 0.543}, "Ce": {"Vzz_1e21_V_per_m2": 5.26, "asymmetry": 0.09}, "S1": {"Vzz_1e21_V_per_m2": -0.4, "asymmetry": 0.12, "isotope": "33S", "quadrupole_coupling_size_MHz": 0.666, "highest_NQR_line_MHz": 0.334}, "S2": {"Vzz_1e21_V_per_m2": -0.34, "asymmetry": 0.87, "isotope": "33S", "quadrupole_coupling_size_MHz": 0.571, "highest_NQR_line_MHz": 0.319}}}, "structure": {"cell": {"a": 7.185, "b": 12.437, "c": 7.908, "beta": 107.41}, "sites": [["Rb", "2a", 0, 0, 0], ["Rb", "4g", 0, 0.3439, 0], ["Na", "2d", 0, 0.5, 0.5], ["Ce", "4h", 0, 0.1674, 0.5], ["S", "4i", 0.2081, 0, 0.6915], ["S", "8j", 0.245, 0.3207, 0.6976]], "relaxed_in": "r²SCAN+rVV10", "starting_structure": "a calculated one from the Alexandria database"}, "ground_state": {"method": "r²SCAN+rVV10", "program": "dft", "energy_above_hull_meV_per_atom": 0, "magnetic_order": "none"}, "notes_on_the_results": {"notes": ["Where the asymmetry is near 1, Vzz's sign and axis say little.", "The remaining notes are on the crystal's structure and ground state.", "Its Ce comes out tetravalent, with no moment, which is doubtful in a compound without N, O, F or Cl: in our tests Ce was trivalent in all 30 such compounds that had a gap and a measured structure, though most of their formulas ask for that. So the real crystal, if it exists, may have moments on Ce, and then a narrower gap or none, whatever the method's usual error."]}, "run_times": {"this_property": ["r²SCAN+rVV10 single point with electric field gradients (12 atoms, 135 k-points): 35 s on 16 vCPUs (Intel Xeon)."]}}